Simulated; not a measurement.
{"formula": "Mg2Co2Ge", "space_group": "P4/mbm", "property": "altermagnetism and spin splitting", "method": {"name": "r²SCAN", "program": "dft", "known_error": "Its classing of a given order agreed with a second analysis for all 137 antiferromagnets in our tests, so it is as sure as the calculated order and structure."}, "notes": ["The remaining notes are on the crystal's structure and ground state.", "r²SCAN puts the magnetic metals Cr, Fe and Co too low in energy beside many of their compounds, so one that has been made can seem unstable, most of all where that element is among its competing phases.", "r²SCAN can give a metal moments that are too large, or that the real one lacks, and can choose the wrong order."], "values": {"is_altermagnet": false, "largest_spin_moment_within_a_sphere_μB": 1.31, "best_other_order_less_best_altermagnet_meV_per_magnetic_atom": -24}, "structure": {"cell": {"a": 5.952, "c": 4.255}, "sites": [["Mg", "4g", 0.1692, 0.6692, 0], ["Co", "4h", 0.3674, 0.8674, 0.5], ["Ge", "2b", 0, 0, 0.5]], "relaxed_in": "r²SCAN", "starting_structure": "a calculated one from the Alexandria database"}, "ground_state": {"method": "r²SCAN", "program": "dft", "energy_above_hull_meV_per_atom": 168, "magnetic_order": "antiferromagnetic"}, "notes_on_the_results": {"notes": ["In the calculated order, spins are parallel out to 2.23 Å, and opposed in all of the Co–Co pairs at 3.29 Å and in all at 4.25 Å. The real crystal's pattern can be another.", "It isn't an altermagnet, since a translation takes one spin's atoms to the other's, which makes the two spins' bands the same at every k-point. Of the orders that were searched, the best altermagnet lies 24 meV per Co higher. That compares the best order of each sort on the structure and k-points of the search's rougher runs, and so leaves out what each gains by relaxing."]}}